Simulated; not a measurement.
{"formula": "Zr2Co3Pt3", "space_group": "Pmmm", "property": "plasma frequency and Fermi velocity", "method": {"name": "r²SCAN", "program": "The DFT code and BoltzTraP2 26.3.1", "known_error": "In our tests on 28 metals, its plasma frequencies missed the measured ones by 13% in the median and were mostly too high, most of all in the magnets Fe and FeSn, at 1.7 and 2.6 times the measured."}, "notes": ["BoltzTraP2 interpolated the bands from 729 irreducible k-points. The sums over the Fermi surface are at 300 K, without spin–orbit coupling. The plasma frequency is Drude's, unscreened. All electrons are taken to have one mean free path λ, which isn't calculated. Correlations that make electrons heavier are left out.", "These are the figures of the magnetic order that is given, and can change much with that order.", "The remaining notes are on the crystal's structure and ground state.", "r²SCAN puts the magnetic metals Cr, Fe and Co too low in energy beside many of their compounds, so one that has been made can seem unstable, most of all where that element is among its competing phases.", "r²SCAN can give a metal moments that are too large, or that the real one lacks, and can choose the wrong order."], "values": {"plasma_frequency_eV": 3.62, "rms_fermi_velocity_1e5_m_per_s": 5.11, "resistivity_times_mean_free_path_1e-16_ohm_m2": 21.7, "lowest_plasma_frequency_eV": 2.83, "highest_plasma_frequency_eV": 4.15, "resistivity_times_mean_free_path_along_best_axis_1e-16_ohm_m2": 16.0, "resistivity_times_mean_free_path_along_worst_axis_1e-16_ohm_m2": 44.8, "spin_polarisation_of_current_percent": -25}, "structure": {"cell": {"a": 3.906, "b": 3.894, "c": 7.74}, "sites": [["Zr", "2q", 0, 0, 0.2394], ["Co", "1b", 0.5, 0, 0], ["Co", "1e", 0, 0.5, 0], ["Co", "1g", 0, 0.5, 0.5], ["Pt", "1d", 0.5, 0, 0.5], ["Pt", "2t", 0.5, 0.5, 0.2427]], "relaxed_in": "r²SCAN", "starting_structure": "a guess, made by putting other elements into a known structure and scaling its cell"}, "ground_state": {"method": "r²SCAN", "program": "dft", "energy_above_hull_meV_per_atom": 99, "magnetic_order": "ferromagnetic"}, "notes_on_the_results": {"notes": ["The plasma frequency is 4.15 eV along a, 3.75 along b and 2.83 along c, with a root mean square of 3.62.", "The resistivity times λ is 16.0 × 10⁻¹⁶ Ω m² along a, 18.8 along b and 44.8 along c, with a harmonic mean of 21.7.", "The mean plasma frequency is 2.22 eV for the majority spin and 2.85 eV for the minority spin, which add in squares. In these sums the two spins have 0.03 and 0.25 states per eV and atom, with root-mean-square velocities of 9.94 and 4.25 × 10⁵ m/s. With one relaxation time, the current's spin polarisation is 25%, in favour of the minority spin."]}, "run_times": {"this_property": ["r²SCAN single point with band energies, 6 runs (8 atoms, 800 k-points, spin-polarised): from 17 s (bands at 117 k-points) to 31 s (bands at 320 k-points) on 16 vCPUs (AMD EPYC), summing to 2.4 min.", "BoltzTraP2, band interpolation and Boltzmann transport, 3 runs (8 atoms, 12 bands): from 17 s (117 irreducible k-points) to 22 s (300 irreducible k-points) on 4 vCPUs (AMD EPYC), summing to 60 s.", "Together these used 42 vCPU-minutes."]}}